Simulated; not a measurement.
{"material": "Al0.75Sc0.25N with C on 2.08% of the anion sites and O on 2.08% of the anion sites, stress-free", "series": ["Wurtzites with 1 C on anion sites and 1 O on anion sites, in a cell of 48 formula units, stress-free: the host changes", "Al0.75Sc0.25N with n C on anion sites and n O on anion sites, in a cell of 48 formula units, stress-free: the number n changes"], "method": "Plane-wave PAW DFT in our DFT code, with static nuclei, in a neutral periodic cell of 48 formula units, Al36Sc12CN46O. Structures were searched with the learned potential PET-MAD, which also proposed the steps, and relaxed on r²SCAN+rVV10's forces at the k-point (¼, ¼, ¼). Values in r²SCAN, PBEsol and LDA are each relaxed again in that functional, on its own lattice, and HSE06's are single points on the r²SCAN+rVV10 structures. Energies, gaps and charges are taken on four k-points that include Γ, after a search for lower electronic states, which also tries spin in the main method, and in the others if the gap is narrow. A gap is between the last filled and the first empty level there, a defect's included. The smooth cutoff is centred at 570 eV, or 510 eV in HSE06. The cell's size and c/a are free, and it keeps its hexagonal or cubic shape. The cations are in one fixed quasi-random arrangement. Coordinations are Hoppe's effective ones, with their weighted bond lengths. PET-MAD tried each compensating vacancy or guest anion on each site in turn, separately in each stress-free phase. The layered structure is the wurtzite's own cell, relaxed with each column's mean buckling held at zero, so it needn't be a minimum. Rock salt and zinc blende have a quasi-random arrangement of their own. Two cells' levels are lined up by the mean electrostatic potential at their N atoms. There is no vibrational, surface or interface energy.", "known_errors": ["The checks against measurements give mean differences, for r²SCAN+rVV10 unless another method is named. Our marks were set beforehand. A value's is in brackets, and changes between compositions or stresses have to be within 50% of their size, with 80% going the right way.", "The lattice constant a, against AlScN and GaScN films: 0.8% off on 13 values (mark 1%); the changes are 31% off; 9 of 9 go the right way. This met our marks.", "The ratio c/a, against AlScN, AlBN, GaScN and ZnMgO films: 0.9% off on 20 values (mark 1.5%); the changes are 33% off; 12 of 12 go the right way. This met our marks.", "The HSE06 gap, against AlScN, AlBN, AlYN and ZnMgO films: 12% off on 13 values (mark 10%); the changes are 39% off; 7 of 8 go the right way. This missed our marks.", "The dopant's share past which rock salt is lower than wurtzite, against where it first appears in films: 33% off on 4 values (mark 25%). This missed our marks. It's 49% against 35 to 40% in AlScN, 37% against 58% in ZnMgO, and 19% against 30% in AlCrN.", "Other dopants weren't checked, nor the effects of vacancies or strain.", "VASP's r²SCAN+rVV10 differs by 1% on 7 energies (of 339 meV per formula unit on average).", "In undoped crystals, on 33 energies (of 350 meV per formula unit on average), the differences from the RPA are 3% for r²SCAN+rVV10, 5% for r²SCAN, 9% for PBEsol, 6% for LDA and 4% for HSE06.", "A doped cell's stress-free phases are searched twice, the second time harder. So a lower form may remain.", "Another quasi-random arrangement of the dopants changed 36 energies between phases by 5% on average, and 27 meV per formula unit at most."], "energy_over_the_wurtzite_phase_meV_per_formula_unit": {"layered hexagonal (held flat)": {"r²SCAN+rVV10": 112.8, "r²SCAN": 122.8, "PBEsol": 77.1, "LDA": 69.4, "HSE06": 110.8, "methods_agree_on_the_sign": "yes"}, "rock salt": {"r²SCAN+rVV10": 167.2, "r²SCAN": 211.0, "PBEsol": 83.5, "LDA": 63.1, "HSE06": 170.4, "methods_agree_on_the_sign": "yes"}, "zinc blende": {"r²SCAN+rVV10": 107.2, "r²SCAN": 106.0, "PBEsol": 100.2, "LDA": 104.0, "HSE06": 111.3, "methods_agree_on_the_sign": "yes"}}, "lowest_of_these": {"r²SCAN+rVV10": "wurtzite", "r²SCAN": "wurtzite", "PBEsol": "wurtzite", "LDA": "wurtzite", "HSE06": "wurtzite"}, "changes": {"from": "AlN with Sc on 25% of the cation sites, stress-free", "the layered hexagonal (held flat) phase's energy over the wurtzite phase's, in meV per formula unit": {"r²SCAN+rVV10": 1.2, "r²SCAN": 0.5, "PBEsol": 2.3, "LDA": 3.0, "HSE06": 1.1, "methods_agree_on_the_sign": "too close to tell"}, "the rock salt phase's energy over the wurtzite phase's, in meV per formula unit": {"r²SCAN+rVV10": 9.5, "r²SCAN": 8.6, "PBEsol": 9.0, "LDA": 9.7, "HSE06": 10.1, "methods_agree_on_the_sign": "yes"}, "the zinc blende phase's energy over the wurtzite phase's, in meV per formula unit": {"r²SCAN+rVV10": 7.4, "r²SCAN": 7.1, "PBEsol": 6.8, "LDA": 7.5, "HSE06": 7.6, "methods_agree_on_the_sign": "yes"}, "the wurtzite phase's gap, in eV": {"r²SCAN+rVV10": -0.89, "r²SCAN": -0.9, "PBEsol": -0.81, "LDA": -0.84, "HSE06": -0.93, "methods_agree_on_the_sign": "yes"}, "the wurtzite phase's last filled and first empty levels, in eV": {"HSE06": [0.85, -0.08]}}, "phases": {"wurtzite": {"search": "PET-MAD relaxed 171 starts, of which 171 kept this phase, and r²SCAN+rVV10 refined 18.", "r²SCAN+rVV10": {"a_A": 3.229, "c_A": 4.971, "c_over_a": 1.54, "mean_u": 0.3939, "least_and_most_buckling_of_a_column_A": [0.28, 0.61], "volume_per_cation_site_A3": 22.44, "by_element": {"Al": {"coordination": 4.0, "bond_A": 1.902, "bader_charge_e": 2.49}, "Sc": {"coordination": 4.0, "bond_A": 2.08, "bader_charge_e": 1.89}, "N": {"coordination": 3.8, "bond_A": 1.928, "bader_charge_e": -2.35}, "O": {"coordination": 3.7, "bond_A": 1.955, "bader_charge_e": -1.63}, "C": {"coordination": 4.0, "bond_A": 2.013, "bader_charge_e": -2.82}}}, "r²SCAN": {"a_A": 3.232, "c_A": 4.985}, "PBEsol": {"a_A": 3.236, "c_A": 4.961}, "LDA": {"a_A": 3.212, "c_A": 4.911}, "gap_eV": {"r²SCAN+rVV10": 3.04, "r²SCAN": 3.07, "PBEsol": 2.62, "LDA": 2.56, "HSE06": 3.88}, "lowest_sites_found": [{"what": "O", "bonded_sites": ["Al", "Al", "Sc", "Sc"]}, {"what": "C", "bonded_sites": ["Al", "Al", "Al", "Sc"]}]}, "layered hexagonal (held flat)": {"r²SCAN+rVV10": {"a_A": 3.389, "c_A": 4.275, "c_over_a": 1.262, "mean_u": 0.5, "least_and_most_buckling_of_a_column_A": [0.0, 0.0], "volume_per_cation_site_A3": 21.26, "by_element": {"Al": {"coordination": 4.5, "bond_A": 1.963, "bader_charge_e": 2.51}, "Sc": {"coordination": 4.9, "bond_A": 2.107, "bader_charge_e": 1.88}, "N": {"coordination": 4.5, "bond_A": 1.992, "bader_charge_e": -2.36}, "O": {"coordination": 3.4, "bond_A": 1.968, "bader_charge_e": -1.61}, "C": {"coordination": 4.9, "bond_A": 2.032, "bader_charge_e": -2.77}}}, "r²SCAN": {"a_A": 3.393, "c_A": 4.282}, "PBEsol": {"a_A": 3.396, "c_A": 4.266}, "LDA": {"a_A": 3.37, "c_A": 4.224}, "gap_eV": {"r²SCAN+rVV10": 1.86, "r²SCAN": 1.88, "PBEsol": 1.45, "LDA": 1.35, "HSE06": 2.74}, "last_filled_and_first_empty_levels'_shifts_from_the_wurtzite_phase_eV": {"HSE06": [0.82, -0.32]}}, "rock salt": {"search": "PET-MAD relaxed 171 starts, of which 171 kept this phase, and r²SCAN+rVV10 refined 18.", "r²SCAN+rVV10": {"a_A": 4.175, "volume_per_cation_site_A3": 18.19, "by_element": {"Al": {"coordination": 5.8, "bond_A": 2.054, "bader_charge_e": 2.53}, "Sc": {"coordination": 5.9, "bond_A": 2.155, "bader_charge_e": 1.89}, "N": {"coordination": 5.8, "bond_A": 2.074, "bader_charge_e": -2.38}, "C": {"coordination": 5.8, "bond_A": 2.088, "bader_charge_e": -2.67}, "O": {"coordination": 4.9, "bond_A": 2.098, "bader_charge_e": -1.62}}}, "r²SCAN": {"a_A": 4.18}, "PBEsol": {"a_A": 4.176}, "LDA": {"a_A": 4.141}, "gap_eV": {"r²SCAN+rVV10": 2.06, "r²SCAN": 2.08, "PBEsol": 1.58, "LDA": 1.52, "HSE06": 2.86}, "last_filled_and_first_empty_levels'_shifts_from_the_wurtzite_phase_eV": {"HSE06": [0.43, -0.59]}, "lowest_sites_found": [{"what": "C", "bonded_sites": ["Al", "Al", "Al", "Sc", "Sc", "Sc"]}, {"what": "O", "bonded_sites": ["Al", "Al", "Al", "Sc", "Sc", "Sc"]}]}, "zinc blende": {"search": "PET-MAD relaxed 171 starts, of which 171 kept this phase, and r²SCAN+rVV10 refined 18.", "r²SCAN+rVV10": {"a_A": 4.493, "volume_per_cation_site_A3": 22.67, "by_element": {"Al": {"coordination": 4.0, "bond_A": 1.908, "bader_charge_e": 2.48}, "Sc": {"coordination": 4.0, "bond_A": 2.066, "bader_charge_e": 1.87}, "N": {"coordination": 3.9, "bond_A": 1.934, "bader_charge_e": -2.33}, "O": {"coordination": 3.6, "bond_A": 1.957, "bader_charge_e": -1.64}, "C": {"coordination": 4.0, "bond_A": 1.943, "bader_charge_e": -3.04}}}, "r²SCAN": {"a_A": 4.499}, "PBEsol": {"a_A": 4.497}, "LDA": {"a_A": 4.461}, "gap_eV": {"r²SCAN+rVV10": 2.6, "r²SCAN": 2.62, "PBEsol": 2.18, "LDA": 2.17, "HSE06": 3.26}, "last_filled_and_first_empty_levels'_shifts_from_the_wurtzite_phase_eV": {"HSE06": [-0.16, -0.78]}, "lowest_sites_found": [{"what": "O", "bonded_sites": ["Al", "Al", "Sc", "Sc"]}, {"what": "C", "bonded_sites": ["Al", "Al", "Al", "Al"]}]}}, "r²SCAN+rVV10_structure_of_the_wurtzite_phase": {"cell_A": [[9.687, 0.0, 0.0], [0.0, 11.186, 0.0], [0.0, 0.0, 9.942]], "fractional_positions": {"Al": "0.9936 0.0066 0.0021; 0.1618 0.2527 0.0032; 0.0003 0.1632 0.2517; 0.1609 0.4143 0.2497; 0.9925 0.0019 0.5031; 0.1532 0.2545 0.5016; 0.9945 0.1697 0.7524; 0.1574 0.4162 0.7540; 0.9999 0.4987 0.0005; 0.0012 0.6697 0.2545; 0.1555 0.9185 0.2585; 0.9944 0.4986 0.5050; 0.1551 0.7522 0.5081; 0.9895 0.6633 0.7494; 0.1578 0.9212 0.7379; 0.3299 0.1748 0.2618; 0.5050 0.4106 0.2587; 0.5105 0.2489 0.4999; 0.3328 0.4963 0.0090; 0.5034 0.7476 0.9990; 0.5093 0.9195 0.2569; 0.5115 0.7508 0.5067; 0.5035 0.9129 0.7457; 0.8365 0.2477 0.0017; 0.6698 0.1603 0.2574; 0.6748 0.9974 0.5057; 0.8343 0.2492 0.5042; 0.6762 0.1642 0.7487; 0.8379 0.4158 0.7546; 0.6670 0.5012 0.9985; 0.8376 0.7480 0.0023; 0.8380 0.9184 0.2544; 0.6779 0.5016 0.5073; 0.8344 0.7507 0.5032; 0.6773 0.6701 0.7547; 0.8394 0.9145 0.7494", "Sc": "0.1547 0.7510 0.9882; 0.3301 0.0015 0.0052; 0.5022 0.2532 0.0015; 0.3335 0.9954 0.4729; 0.3281 0.1657 0.7303; 0.5050 0.4183 0.7394; 0.3311 0.6752 0.2442; 0.3276 0.4960 0.4847; 0.3333 0.6680 0.7409; 0.6723 0.9939 0.9926; 0.8367 0.4121 0.2441; 0.6707 0.6682 0.2444", "N": "0.9987 0.0019 0.1917; 0.1611 0.2512 0.1957; 0.9963 0.1640 0.4433; 0.1440 0.4118 0.4377; 0.9962 0.0064 0.6941; 0.1448 0.2580 0.6910; 0.9998 0.1678 0.9445; 0.1650 0.4174 0.9476; 0.0122 0.5102 0.1892; 0.1514 0.7601 0.1943; 0.9973 0.6633 0.4480; 0.1424 0.9099 0.4494; 0.9979 0.5006 0.6968; 0.1464 0.7566 0.7049; 0.9843 0.6552 0.9379; 0.5035 0.2469 0.2133; 0.3299 0.1874 0.4598; 0.5198 0.4137 0.4532; 0.3312 0.9822 0.6956; 0.5173 0.2408 0.6909; 0.3208 0.1745 0.9421; 0.4993 0.4298 0.9471; 0.3345 0.4860 0.2084; 0.5040 0.7638 0.1869; 0.3318 0.6843 0.4630; 0.5233 0.9089 0.4484; 0.3167 0.4917 0.6907; 0.5190 0.7508 0.6959; 0.3386 0.6604 0.9602; 0.4963 0.9045 0.9349; 0.6733 0.9986 0.2023; 0.8339 0.2339 0.1916; 0.6728 0.1619 0.4491; 0.8341 0.4140 0.4534; 0.6731 0.9977 0.7010; 0.8344 0.2517 0.6955; 0.6801 0.1701 0.9374; 0.8348 0.4138 0.9513; 0.6562 0.4921 0.1874; 0.8482 0.7581 0.1921; 0.6719 0.6641 0.4530; 0.8353 0.9152 0.4470; 0.6864 0.5091 0.6984; 0.8354 0.7528 0.6936; 0.6717 0.6678 0.9504; 0.8532 0.9069 0.9391", "O": "0.1476 0.9303 0.9301", "C": "0.3315 0.0022 0.2254"}}, "run_times": ["one phase's search with PET-MAD, and its r²SCAN+rVV10 relaxations in our DFT code, 6 runs (96 atoms): 596 to 1,413 s each on 8 vCPUs (AMD EPYC, AMD EPYC 9755, Intel Xeon).", "one route's r²SCAN+rVV10 relaxations and elastic bands in our DFT code, with starts and steps from PET-MAD (96 atoms): 935 s on 8 vCPUs (Intel Xeon Platinum 8488C).", "r²SCAN+rVV10 single points in our DFT code, with a search for lower electronic states and Bader charges (96 atoms): 817 s on 8 vCPUs (AMD EPYC 9755).", "the phases, bands and saddle relaxed again in r²SCAN, in our DFT code, with steps from PET-MAD (96 atoms): 513 s on 8 vCPUs (AMD EPYC 9755).", "r²SCAN single points in our DFT code, with a search for lower electronic states (96 atoms): 296 s on 8 vCPUs (AMD EPYC 9755).", "the phases, bands and saddle relaxed again in PBEsol, in our DFT code, with steps from PET-MAD (96 atoms): 455 s on 8 vCPUs (AMD EPYC 9755).", "PBEsol single points in our DFT code, with a search for lower electronic states (96 atoms): 87 s on 8 vCPUs (AMD EPYC 9755).", "the phases, bands and saddle relaxed again in LDA, in our DFT code, with steps from PET-MAD (96 atoms): 340 s on 8 vCPUs (AMD EPYC 9755).", "LDA single points in our DFT code, with a search for lower electronic states (96 atoms): 81 s on 8 vCPUs (AMD EPYC 9755).", "HSE06 single points in our DFT code, with a search for lower electronic states (96 atoms): 35 s on one H100."]}